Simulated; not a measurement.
{"film": "amorphous Ga–Zn oxide (Ga:Zn = 2:1)", "defect": "one added H", "series": "Added H atoms in amorphous Ga–Zn oxide (Ga:Zn = 2:1), from site to site", "method": "Plane-wave PAW DFT in our DFT code, at the one k-point (¼, ¼, ¼) and at the film's own fixed lattice. r²SCAN found the structures, with the middle of a smooth cutoff at 330 eV in the searches and then at 540 eV. HSE06, DD-PBE0 and HISS are single points at those structures, at 510 eV. DD-PBE0 has 1/ε∞ = 0.313 of exact exchange, by the film's calculated ε∞, and HISS is a double range-separated hybrid. An even number of electrons was relaxed without spin, and then tested for a lower magnetic state in r²SCAN, but in the hybrids only at saddles with a narrow gap. \"HSE06, relaxed\" is no single point, but has each structure converged again in HSE06. At each charge DFT relaxed starting structures about the site, and for a full shell that stayed there a learned potential proposed more. The lowest form at the site was taken, which needn't be the lowest in the cell. Where hops were searched, it then settled, step by step, into any lower minimum that it reaches with its electrons kept, either over less than 0.2 eV or, if that minimum is no hop away, by a way no higher than its lowest hop. Values are for the settled form unless they say otherwise. H was searched throughout one sphere, of radius 3.5 Å about an O, so its forms lie at different places. At +1 it's a hydroxyl. At −1 it was searched as H⁻ on metal, and separately as a hydroxyl beside two electrons that metals trap within 4.2 Å of the H, and a level takes the lower of those in each method unless it says otherwise. That second search mostly began by drawing two metals together as the O between them made way. It had no learned potential, hops or settling, so how fast its form arises is unknown, and charge 0 wasn't started from it. A hop moves an O or H by over 1.5 Å to another site, or changes what an H is bonded to. It keeps any trapped electrons at every minimum and saddle on its way, and in r²SCAN has a barrier back of at least 0.15 eV. Its barrier is r²SCAN's highest saddle over the start, with no zero-point energy or correction for images. Where it has several, those within 0.1 eV of that one were tested too, and some lower ones, as where its prefactor is large. Its rate adds the waiting time over any of them that lengthens the wait by a quarter or more in some method. An untested one may still be the slowest. A rate is along that one way, and counts no time in any minimum but the start. A hop's end may fall further. A single hop may be undone, so these aren't the activation energies of diffusion. Climbing-image nudged elastic bands (NEBs) ran towards the likeliest neighbouring minima. A saddle was sought at each hump, and any that converged was relaxed down both sides, until saddles, or NEBs with no hump, joined the two ends, or a few rounds had run. The lowest hops found are given, with each sort of end in turn. Rates are from harmonic transition-state theory with quantum modes and no thermal expansion, times Skodje and Truhlar's tunnelling factor for a parabolic barrier. A prefactor is one saddle's rate divided by exp(−barrier/kT), so it includes the zero-point energy, which the barrier leaves out. Every method's rate has r²SCAN's prefactor, in which any other mode within 15 cm⁻¹ of zero counts as 15. The modes are the whole cell's, at the lower cutoff. Structures and charges are r²SCAN's. In, Ga and Zn count as bonded to O within 2.65, 2.35 and 2.5 Å, and to H within 2.45, 2.2 and 2.25. A bond to O is broken or made if it passes that by 0.15 Å on both sides. Coordinates are in Å from the O, the vacant site, the H or the middle of two H.", "film's_making": "The film is modelled by 8 cubic, periodic and stoichiometric cells of 168 atoms, with no surface and no hydrogen of their own. A learned potential cooled each from a melt, at 10 K/ps from 1,900 to 700 K, at no pressure. r²SCAN relaxed the cells to zero pressure, though a cube keeps a shear stress of about 1 GPa, and aged them: it put a vacancy (neutral, and +2) or a proton at each O, or a hydride beside each metal atom, relaxed, undid that and relaxed again, and kept any form that was over 0.04 eV lower with no O–O or metal–metal bond. A wider search can still find lower ones. A sputtered or ALD film isn't made so, and its structure may differ.", "known_errors": "At 34 sites r²SCAN's search was repeated with twice the effort and another seed. Of their 50 lowest barriers, 37 stayed within 0.05 eV. The rest moved by a median of 24%, and three several-fold, mostly as the defect began in another form. At the full cutoff and with opposite finite differences, 12 hops' r²SCAN prefactors moved by 0.08 of a decade (root mean square; 20%), but the harmonic approximation itself wasn't tested. Converged again in cells eight times as large, in r²SCAN at the lower cutoff, 61 barriers moved by 0.10 eV (root mean square; 12% of their mean), and most where the defect rearranges the film widely. Nine more had saddles whose filled level lay over r²SCAN's conduction edge or within 0.3 eV of it, and at least four of those ionised. Even with their electrons kept at the defect, the nine fell by 25% on average (17% in HSE06 at those structures), and two by over 75%. At the same structures, 31 r²SCAN barriers differed in VASP by 0.05 eV (root mean square; 6%). Against the RPA at the same structures, 36 barriers of defects with H were on average 12% lower in r²SCAN, and 7 to 8% in HSE06 and DD-PBE0, while HISS's scattered by 12%. For 24 of bare vacancies, the root mean square difference was 5% in HSE06 and DD-PBE0, 10% in r²SCAN and 14% in HISS. ", "lab_check": "We found no measurement of single hops in a film, or of H⁻'s, so only H⁺'s long-range diffusion was tested. For H⁺ in crystalline In₂O₃, HSE06's diffusivity at 450 °C was 6 times the measured one, within our bar of 30 times, but its activation energy was 44% (0.21 eV) too high, which misses our bar of 25%. In amorphous InGaZnO₄, HSE06's diffusivity (a geometric mean of eight cells) was off from four measured ones by a factor of 12 (from the logarithms' root mean square), within the bar of 30, being about 12 times too low at 100 °C and 19 times too high at 400. Its activation energy was 54% (0.44 eV) over the slope through those four, which misses the bar of 25%, and the other methods' were 46 to 68% over. The search was widened after the first comparison, in which HSE06 had a factor of 14 and 61%. The four are from one study, by way of a later paper's figure, of films rich in H whose ratio we took to be 1:1:1, and don't lie on one line: deuterium's slope up to 200 °C is 0.89 eV, and H's from 300 °C is 1.29. In crystalline ZnO, where we set no bar as measured slopes disagree, HSE06's diffusivity at 300 °C was about 85 times two measured ones, which traps may lower. Models of films' anneals and transistors' drift that were built on like calculations have missed their tests against measurements.", "cell": {"atoms": "Ga48 Zn24 O96", "side_Å": 12.8, "film's_density_g/cm³": 5.08}, "site": "cell 4, site 104, an O that was chosen at random, apart from its cell's others", "charges": [{"charge": "+1", "start": {"hydrogen_is": "a hydroxyl", "hydrogen": [{"nearest_O_Å": 1.015, "next_O_Å": 1.61, "between_those_O_Å": 2.62, "nearest_O's_metals": "Ga at 1.88 Å (4 O), Ga at 1.88 Å (4 O)", "Bader_charge_e": 0.65}]}, "search": "36 relaxations at neighbouring places, 49 NEBs and 65 saddles, after pooling with another search in this cell", "hops": [{"hop": "the proton moves to another O", "saddles_on_the_way": 3, "H_moves_Å": [3.86], "film's_change": {"furthest_move": "Zn by 1.69 Å", "move_over_0.5_Å": "2 Zn and 2 O", "bonds_broken": "3 Zn–O", "bonds_made": "2 Zn–O"}, "saddle": {"its_unstable_mode_moves_most": "H", "hydrogen": [{"nearest_O_Å": 1.207, "next_O_Å": 1.27, "between_those_O_Å": 2.46, "nearest_O's_metals": "Ga at 1.82 Å (4 O), Ga at 1.86 Å (4 O)", "Bader_charge_e": 0.64}], "atoms_within_3.5_Å_of_the_moving_H_xyz": "H 0.00 0.00 0.00; O -0.91 -0.45 0.65; O 0.82 0.62 -0.74; Ga -2.45 0.04 -0.28; Ga -0.20 2.03 -1.43; Ga -0.46 -1.98 1.54; O -1.90 1.80 -0.55; Ga 2.29 0.03 -1.71; O 1.34 -1.75 1.86; O 0.92 1.60 2.33; Zn 2.03 0.06 2.22; O -2.38 -0.94 -1.79; O 0.14 3.38 0.26; O -0.74 1.37 -3.09; Ga -1.60 2.99 0.84", "imaginary_wavenumber_cm⁻¹": 846}, "end": {"hydrogen_is": "a hydroxyl", "hydrogen": [{"nearest_O_Å": 0.977, "next_O_Å": 2.15, "between_those_O_Å": 3.03, "nearest_O's_metals": "Ga at 1.88 Å (4 O), Ga at 1.91 Å (4 O)", "Bader_charge_e": 0.63}]}, "end_over_the_start_eV": {"r²SCAN": 0.31, "HSE06": 0.25, "DD-PBE0": 0.17, "HISS": 0.09, "HSE06, relaxed": 0.23}, "barrier_eV": {"r²SCAN": 0.61, "HSE06": 0.52, "DD-PBE0": 0.44, "HISS": 0.37, "HSE06, relaxed": 0.53}, "barrier's_range_across_methods": {"eV": 0.24, "percent_of_their_mean": 49}, "zero-point_change_eV": -0.03, "other_saddles_that_slow_it": [{"over_r²SCAN's_highest_eV": {"r²SCAN": -0.03, "HSE06": -0.01, "DD-PBE0": -0.02, "HISS": -0.05}, "imaginary_wavenumber_cm⁻¹": 61, "zero-point_change_eV": 0.08, "prefactor_THz": {"100 °C": 2.4, "250 °C": 4.6, "400 °C": 6.4}}, {"over_r²SCAN's_highest_eV": {"r²SCAN": -0.03, "HSE06": -0.02, "DD-PBE0": -0.05, "HISS": -0.08}, "imaginary_wavenumber_cm⁻¹": 167, "zero-point_change_eV": 0.08, "prefactor_THz": {"100 °C": 2.0, "250 °C": 4.0, "400 °C": 5.6}}], "rates": {"100 °C": {"prefactor_THz": 59.0, "log10_of_the_rate_per_second": {"r²SCAN": 4.2, "HSE06": 5.2, "DD-PBE0": 6.5, "HISS": 7.9, "HSE06, relaxed": 5.1}, "range_in_decades": 3.6, "H's_rate_over_D's": 1.0}, "250 °C": {"prefactor_THz": 35.0, "log10_of_the_rate_per_second": {"r²SCAN": 6.7, "HSE06": 7.4, "DD-PBE0": 8.3, "HISS": 9.3, "HSE06, relaxed": 7.3}, "range_in_decades": 2.6, "H's_rate_over_D's": 1.1}, "400 °C": {"prefactor_THz": 27.0, "log10_of_the_rate_per_second": {"r²SCAN": 8.1, "HSE06": 8.6, "DD-PBE0": 9.3, "HISS": 10.1, "HSE06, relaxed": 8.6}, "range_in_decades": 2.0, "H's_rate_over_D's": 1.1}}, "notes": ["Its rates, and H's over D's (in r²SCAN), count the other saddles given too, while the barrier and the prefactor beside them are those of r²SCAN's highest alone. A height over it is from single points at both saddles, as the search left them, with spin tested only at a narrow gap. Relaxed HSE06 takes HSE06's."]}, {"hop": "the proton moves to another O", "saddles_on_the_way": 4, "H_moves_Å": [3.55], "film's_change": {"furthest_move": "Zn by 1.43 Å", "move_over_0.5_Å": "1 Zn, 3 O and 3 Ga", "bonds_broken": "1 Ga–O and 2 Zn–O", "bonds_made": "2 Ga–O and 3 Zn–O"}, "saddle": {"its_unstable_mode_moves_most": "H", "hydrogen": [{"nearest_O_Å": 1.135, "next_O_Å": 1.27, "between_those_O_Å": 2.4, "nearest_O's_metals": "Ga at 1.91 Å (4 O), Ga at 1.95 Å (5 O), Ga at 2.24 Å (5 O)", "Bader_charge_e": 0.63}], "atoms_within_3.5_Å_of_the_moving_H_xyz": "H 0.00 0.00 0.00; O -0.53 0.76 -0.66; O 0.47 -0.82 0.85; Ga 1.70 0.46 1.27; Ga -2.33 0.38 -0.14; Ga -0.69 -0.66 -2.38; O 0.58 -1.88 -1.77; Zn -1.03 -1.45 1.98; Zn 1.14 -2.51 0.03; O 0.91 2.10 1.60; O -2.33 -0.02 1.62; O 2.83 0.57 -0.14; Ga -0.06 2.37 -1.65; O -2.36 -0.89 -1.50; O -0.07 0.98 -3.10; O -1.78 -2.89 0.52", "imaginary_wavenumber_cm⁻¹": 251}, "end": {"hydrogen_is": "a hydroxyl", "hydrogen": [{"nearest_O_Å": 0.984, "next_O_Å": 1.82, "between_those_O_Å": 2.69, "nearest_O's_metals": "Ga at 1.97 Å (5 O), Ga at 1.99 Å (5 O), Zn at 2.14 Å (4 O)", "Bader_charge_e": 0.63}]}, "end_over_the_start_eV": {"r²SCAN": 0.59, "HSE06": 0.55, "DD-PBE0": 0.55, "HISS": 0.62, "HSE06, relaxed": 0.56}, "barrier_eV": {"r²SCAN": 0.75, "HSE06": 0.71, "DD-PBE0": 0.72, "HISS": 0.77, "HSE06, relaxed": 0.72}, "barrier's_range_across_methods": {"eV": 0.06, "percent_of_their_mean": 8}, "zero-point_change_eV": -0.08, "other_saddles_that_slow_it": [{"over_r²SCAN's_highest_eV": {"r²SCAN": 0.0, "HSE06": -0.01, "DD-PBE0": -0.03, "HISS": -0.04}, "imaginary_wavenumber_cm⁻¹": 40, "zero-point_change_eV": 0.01, "prefactor_THz": {"100 °C": 0.84, "250 °C": 0.93, "400 °C": 0.98}}, {"over_r²SCAN's_highest_eV": {"r²SCAN": -0.13, "HSE06": -0.09, "DD-PBE0": -0.09, "HISS": -0.11}, "imaginary_wavenumber_cm⁻¹": 76, "zero-point_change_eV": 0.01, "prefactor_THz": {"100 °C": 1.3, "250 °C": 1.5, "400 °C": 1.6}}], "rates": {"100 °C": {"prefactor_THz": 56.0, "log10_of_the_rate_per_second": {"r²SCAN": 1.8, "HSE06": 2.5, "DD-PBE0": 2.5, "HISS": 2.0, "HSE06, relaxed": 2.4}, "range_in_decades": 0.8, "H's_rate_over_D's": 1.0}, "250 °C": {"prefactor_THz": 31.0, "log10_of_the_rate_per_second": {"r²SCAN": 4.7, "HSE06": 5.2, "DD-PBE0": 5.2, "HISS": 4.8, "HSE06, relaxed": 5.1}, "range_in_decades": 0.5, "H's_rate_over_D's": 1.0}, "400 °C": {"prefactor_THz": 23.0, "log10_of_the_rate_per_second": {"r²SCAN": 6.3, "HSE06": 6.7, "DD-PBE0": 6.7, "HISS": 6.4, "HSE06, relaxed": 6.7}, "range_in_decades": 0.4, "H's_rate_over_D's": 1.0}}, "notes": ["Its rates, and H's over D's (in r²SCAN), count the other saddles given too, while the barrier and the prefactor beside them are those of r²SCAN's highest alone. A height over it is from single points at both saddles, as the search left them, with spin tested only at a narrow gap. Relaxed HSE06 takes HSE06's."]}, {"hop": "the proton moves to another O", "saddles_on_the_way": 2, "at_the_highest": "a rearrangement on the way", "H_moves_Å": [1.74], "film's_change": {"furthest_move": "Zn by 2.08 Å", "move_over_0.5_Å": "1 Zn and 1 O", "bonds_broken": "1 Zn–O", "bonds_made": "2 Zn–O"}, "saddle": {"its_unstable_mode_moves_most": "Zn", "hydrogen": [{"nearest_O_Å": 0.996, "next_O_Å": 1.86, "between_those_O_Å": 2.73, "nearest_O's_metals": "Ga at 1.90 Å (4 O), Zn at 2.03 Å (4 O), Zn at 2.11 Å (3 O)", "Bader_charge_e": 0.64}], "atoms_within_3.5_Å_of_the_moving_H_xyz": "H 0.00 0.00 0.00; O 0.31 0.37 0.87; O 0.42 -0.20 -1.80; Ga 0.96 2.06 0.29; Zn 1.58 -1.18 1.22; O -2.00 -1.49 0.16; O -0.53 2.37 -0.79; Zn -1.00 1.14 2.34; Ga -0.84 0.79 -2.65; Ga -2.29 1.88 -0.38; O 2.92 -0.80 -0.04; O 0.65 -2.85 0.86; O -2.47 0.63 -1.71; Ga -1.20 -3.01 0.61; O -2.48 1.66 1.41; O 2.61 2.01 -0.38; Ga 1.74 -0.94 -2.80; Ga -3.00 -1.14 -1.29", "imaginary_wavenumber_cm⁻¹": 68}, "end": {"hydrogen_is": "a hydroxyl", "hydrogen": [{"nearest_O_Å": 0.991, "next_O_Å": 1.92, "between_those_O_Å": 2.87, "nearest_O's_metals": "Ga at 1.88 Å (4 O), Zn at 2.00 Å (4 O), Zn at 2.33 Å (5 O)", "Bader_charge_e": 0.63}]}, "end_over_the_start_eV": {"r²SCAN": 0.6, "HSE06": 0.58, "DD-PBE0": 0.54, "HISS": 0.51}, "barrier_eV": {"r²SCAN": 0.76, "HSE06": 0.73, "DD-PBE0": 0.69, "HISS": 0.62, "HSE06, relaxed": 0.71}, "barrier's_range_across_methods": {"eV": 0.14, "percent_of_their_mean": 19}, "zero-point_change_eV": 0.04, "rates": {"100 °C": {"prefactor_THz": 6.0, "log10_of_the_rate_per_second": {"r²SCAN": 2.5, "HSE06": 3.0, "DD-PBE0": 3.5, "HISS": 4.3, "HSE06, relaxed": 3.2}, "range_in_decades": 1.8, "H's_rate_over_D's": 0.9}, "250 °C": {"prefactor_THz": 8.9, "log10_of_the_rate_per_second": {"r²SCAN": 5.6, "HSE06": 5.9, "DD-PBE0": 6.3, "HISS": 6.9, "HSE06, relaxed": 6.1}, "range_in_decades": 1.3, "H's_rate_over_D's": 0.9}, "400 °C": {"prefactor_THz": 11.0, "log10_of_the_rate_per_second": {"r²SCAN": 7.3, "HSE06": 7.6, "DD-PBE0": 7.9, "HISS": 8.4, "HSE06, relaxed": 7.7}, "range_in_decades": 1.0, "H's_rate_over_D's": 0.9}}, "notes": ["At the end, relaxing in HSE06 led to another structure, with a move of 0.5 Å, so that has no value."]}, {"hop": "the proton moves to another O", "saddles_on_the_way": 3, "H_moves_Å": [3.69], "film's_change": {"furthest_move": "Zn by 1.29 Å", "move_over_0.5_Å": "2 Zn and 2 O", "bonds_broken": "2 Zn–O", "bonds_made": "1 Zn–O"}, "saddle": {"its_unstable_mode_moves_most": "H", "hydrogen": [{"nearest_O_Å": 0.963, "next_O_Å": 2.17, "between_those_O_Å": 2.91, "nearest_O's_metals": "Ga at 1.84 Å (5 O), Zn at 2.00 Å (5 O)", "Bader_charge_e": 0.58}], "atoms_within_3.5_Å_of_the_moving_H_xyz": "H 0.00 0.00 0.00; O -0.37 0.47 0.75; Zn 0.51 -1.81 -1.08; O 1.98 -0.78 -0.39; O -0.17 -0.31 -2.21; Ga 0.29 2.18 0.52; Zn -2.05 -0.03 1.72; O 1.78 2.12 -0.53; O -1.08 2.45 -0.93; O -0.22 -2.96 0.21; Ga 2.71 0.68 -1.22; O -2.77 -1.34 0.18; Ga -1.44 0.96 -2.69; O -0.88 0.54 3.26; Ga -2.80 2.03 -0.41", "imaginary_wavenumber_cm⁻¹": 488}, "end": {"hydrogen_is": "a hydroxyl", "hydrogen": [{"nearest_O_Å": 1.012, "next_O_Å": 1.52, "between_those_O_Å": 2.53, "nearest_O's_metals": "Ga at 1.83 Å (4 O), Zn at 1.95 Å (4 O)", "Bader_charge_e": 0.63}]}, "end_over_the_start_eV": {"r²SCAN": -0.38, "HSE06": -0.43, "DD-PBE0": -0.44, "HISS": -0.45, "HSE06, relaxed": -0.42}, "barrier_eV": {"r²SCAN": 0.87, "HSE06": 0.86, "DD-PBE0": 0.86, "HISS": 0.89, "HSE06, relaxed": 0.87}, "barrier's_range_across_methods": {"eV": 0.03, "percent_of_their_mean": 3}, "zero-point_change_eV": -0.01, "rates": {"100 °C": {"prefactor_THz": 26.0, "log10_of_the_rate_per_second": {"r²SCAN": 1.7, "HSE06": 1.8, "DD-PBE0": 1.8, "HISS": 1.4, "HSE06, relaxed": 1.7}, "range_in_decades": 0.4, "H's_rate_over_D's": 1.2}, "250 °C": {"prefactor_THz": 31.0, "log10_of_the_rate_per_second": {"r²SCAN": 5.1, "HSE06": 5.2, "DD-PBE0": 5.2, "HISS": 4.9, "HSE06, relaxed": 5.1}, "range_in_decades": 0.3, "H's_rate_over_D's": 1.2}, "400 °C": {"prefactor_THz": 35.0, "log10_of_the_rate_per_second": {"r²SCAN": 7.0, "HSE06": 7.1, "DD-PBE0": 7.1, "HISS": 6.9, "HSE06, relaxed": 7.1}, "range_in_decades": 0.2, "H's_rate_over_D's": 1.2}}}], "notes": ["It also shifts to and from a neighbouring place, over less than 0.2 eV and with too low a barrier back to count as a hop."]}, {"charge": "−1", "start": {"hydrogen_is": "H on metal", "hydrogen": [{"nearest_O_Å": 2.579, "its_metals": "Ga at 1.56 Å (3 O)", "Bader_charge_e": -0.4}]}, "search": "22 relaxations at neighbouring places, 16 NEBs and 17 saddles", "ionising": "It can give electrons to the conduction band, as it becomes a hydroxyl. In r²SCAN the lowest such way found has its top 1.20 eV over the start. That is only an upper bound, and has no rate, since the band lies well over its true edge at this k-point.", "hops": [{"hop": "H moves among the metals", "saddles_on_the_way": 2, "H_moves_Å": [3.2], "film's_change": {"furthest_move": "Ga by 1.34 Å", "move_over_0.5_Å": "3 Ga, 1 Zn and 5 O", "bonds_broken": "1 Ga–O and 1 Zn–O", "bonds_made": "1 Ga–O and 1 Zn–O"}, "saddle": {"its_unstable_mode_moves_most": "H", "hydrogen": [{"nearest_O_Å": 2.304, "its_metals": "Zn at 1.54 Å (3 O)", "Bader_charge_e": -0.35}], "atoms_within_3.5_Å_of_the_moving_H_xyz": "H 0.00 0.00 0.00; Zn -0.30 1.50 0.23; O 2.11 -0.47 -0.80; O -2.59 -0.45 -0.41; O -1.29 1.17 2.02; Ga -1.77 -2.06 -0.61; O -1.55 1.97 -1.51; O -0.16 -2.78 -1.03; Zn -2.90 0.53 1.27; Ga 3.08 -0.86 0.65; Ga 2.43 0.64 -2.13; Ga -2.64 0.58 -1.95; O -0.57 -0.89 -3.17; O 1.50 2.26 -1.97; O 0.45 3.30 0.42; O 2.10 -2.12 1.54; Zn 1.27 -3.24 0.24", "imaginary_wavenumber_cm⁻¹": 49}, "end": {"hydrogen_is": "H on metal", "hydrogen": [{"nearest_O_Å": 2.452, "its_metals": "Zn at 1.74 Å (3 O), Ga at 1.78 Å (4 O)", "Bader_charge_e": -0.44}]}, "end_over_the_start_eV": {"r²SCAN": 0.56, "HSE06": 0.53, "DD-PBE0": 0.52, "HISS": 0.51, "HSE06, relaxed": 0.53}, "barrier_eV": {"r²SCAN": 0.78, "HSE06": 0.77, "DD-PBE0": 0.74, "HISS": 0.68, "HSE06, relaxed": 0.77}, "barrier's_range_across_methods": {"eV": 0.1, "percent_of_their_mean": 13}, "zero-point_change_eV": 0.04, "rates": {"100 °C": {"prefactor_THz": 2.0, "log10_of_the_rate_per_second": {"r²SCAN": 1.8, "HSE06": 1.9, "DD-PBE0": 2.3, "HISS": 3.1, "HSE06, relaxed": 1.9}, "range_in_decades": 1.3, "H's_rate_over_D's": 1.2}, "250 °C": {"prefactor_THz": 2.6, "log10_of_the_rate_per_second": {"r²SCAN": 4.9, "HSE06": 5.0, "DD-PBE0": 5.3, "HISS": 5.9, "HSE06, relaxed": 5.0}, "range_in_decades": 1.0, "H's_rate_over_D's": 1.1}, "400 °C": {"prefactor_THz": 2.9, "log10_of_the_rate_per_second": {"r²SCAN": 6.6, "HSE06": 6.7, "DD-PBE0": 6.9, "HISS": 7.4, "HSE06, relaxed": 6.7}, "range_in_decades": 0.7, "H's_rate_over_D's": 1.1}}}, {"hop": "H moves among the metals", "saddles_on_the_way": 2, "at_the_highest": "a rearrangement on the way", "H_moves_Å": [3.12], "film's_change": {"furthest_move": "Ga by 1.35 Å", "move_over_0.5_Å": "1 Ga, 2 O and 1 Zn", "bonds_broken": "1 Zn–O", "bonds_made": "1 Ga–O"}, "saddle": {"its_unstable_mode_moves_most": "Ga", "hydrogen": [{"nearest_O_Å": 2.516, "its_metals": "Ga at 1.79 Å (4 O)", "Bader_charge_e": -0.49}], "atoms_within_3.5_Å_of_the_moving_H_xyz": "H 0.00 0.00 0.00; Ga -0.64 0.04 1.67; Ga 1.24 -0.60 -1.93; O -1.44 -1.67 1.20; O 1.12 0.36 2.26; Zn 0.15 -2.55 0.36; O 0.70 -2.23 -1.45; O -1.59 1.63 1.78; O 2.58 0.44 -1.28; Zn 1.46 2.08 1.42; O -2.41 1.09 -1.25; O 1.02 2.83 -0.44; Ga -2.54 2.07 0.28; O 0.30 0.18 -3.32; O 1.51 -2.57 1.82", "imaginary_wavenumber_cm⁻¹": 159}, "end": {"hydrogen_is": "H on metal", "hydrogen": [{"nearest_O_Å": 2.439, "its_metals": "Zn at 1.67 Å (3 O), Ga at 2.10 Å (4 O)", "Bader_charge_e": -0.45}]}, "end_over_the_start_eV": {"r²SCAN": 0.43, "HSE06": 0.43, "DD-PBE0": 0.42, "HISS": 0.44, "HSE06, relaxed": 0.43}, "barrier_eV": {"r²SCAN": 1.01, "HSE06": 1.05, "DD-PBE0": 1.1, "HISS": 1.18, "HSE06, relaxed": 1.06}, "barrier's_range_across_methods": {"eV": 0.18, "percent_of_their_mean": 16}, "zero-point_change_eV": -0.06, "rates": {"100 °C": {"prefactor_THz": 11.0, "log10_of_the_rate_per_second": {"r²SCAN": -0.5, "HSE06": -1.2, "DD-PBE0": -1.7, "HISS": -2.9, "HSE06, relaxed": -1.2}, "range_in_decades": 2.4, "H's_rate_over_D's": 1.5}, "250 °C": {"prefactor_THz": 7.3, "log10_of_the_rate_per_second": {"r²SCAN": 3.2, "HSE06": 2.7, "DD-PBE0": 2.3, "HISS": 1.5, "HSE06, relaxed": 2.7}, "range_in_decades": 1.7, "H's_rate_over_D's": 1.3}, "400 °C": {"prefactor_THz": 5.9, "log10_of_the_rate_per_second": {"r²SCAN": 5.2, "HSE06": 4.9, "DD-PBE0": 4.6, "HISS": 3.9, "HSE06, relaxed": 4.9}, "range_in_decades": 1.3, "H's_rate_over_D's": 1.2}}}]}], "note_on_the_runs": "A run of rough relaxations has up to four, with the time of all and the steps of the longest.", "run_times": ["rough r²SCAN relaxations of a search, in our DFT code, 16 runs (169 atoms): 380 to 1,741 s each on 4 vCPUs (AMD EPYC, Intel Xeon).", "rough r²SCAN bands, with their saddles and descents, in our DFT code, 55 runs (169 atoms): 139 to 8,691 s each on 4 vCPUs (AMD EPYC, Intel Xeon).", "rough r²SCAN bands, with their saddles and descents, in our DFT code, 10 runs (169 atoms): 169 to 2,453 s each on 8 vCPUs (AMD EPYC, Intel Xeon).", "a rough r²SCAN saddle and its descents, in our DFT code (169 atoms): 660 s on 4 vCPUs (AMD EPYC 9755).", "r²SCAN saddle search and single point, in our DFT code, 7 runs (169 atoms): 178 to 756 s each on 8 vCPUs (AMD EPYC, Intel Xeon).", "single points in HSE06, DD-PBE0, HISS, with the search for lower states, in our DFT code, 12 runs (169 atoms): 37 to 71 s each on one H100.", "HSE06 saddle search and single point, in our DFT code, 6 runs (169 atoms): 29 to 45 s each on one H100.", "r²SCAN relaxation and single point, in our DFT code, 6 runs (169 atoms): 148 to 448 s each on 8 vCPUs (AMD EPYC, Intel Xeon).", "HSE06 relaxation and single point, in our DFT code, 6 runs (169 atoms): 22 to 37 s each on one H100.", "the whole cell's rough r²SCAN force constants, by finite differences, in our DFT code, 12 runs (169 atoms): 159 to 200 s each on one H100.", "single points in r²SCAN, HSE06, DD-PBE0, HISS, with the search for lower states, in our DFT code, 6 runs (169 atoms): 39 to 44 s each on one H100."]}